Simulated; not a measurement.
{"formula": "CsK2Mg3H9", "space_group": "R-3m", "property": "relaxed structure and formation energy", "method": {"name": "r²SCAN", "program": "dft", "known_error": "On compounds other than oxides and halides in our tests, it missed measured formation enthalpies by 0.06 eV per atom and volumes by 1.6% on average. Its competing phases and elements may have used any of our builds. Put on one zero, their energies agreed within 0.13 meV per atom in nine of ten, but about one magnetic run in fifty ended in another state."}, "notes": ["A learned potential took the relaxation's first steps, and DFT finished it. No distortion of lower symmetry was looked for, except any that an order of spins or orbitals brings, so the crystal may be unstable against one.", "The hull is built from a list of measured and predicted phases of these elements, in the same method. Most of those were relaxed by a learned potential and then loosely by DFT, which in a few left the potential's cell as it was.", "The formation energy leaves out zero-point energy, which matters with so much hydrogen.", "A label such as Mg1 counts that element's sites, in the structure's order.", "The formation energy is relative to bcc Cs, bcc K, hcp Mg and H₂ molecules.", "Our list of phases has no other structure of this formula, so none was compared.", "The gap in r²SCAN is typically 20 to 30% too narrow, by our tests."], "structure": {"cell": {"a": 5.966, "c": 21.981}, "sites": [["Cs", "3a", 0, 0, 0], ["K", "6c", 0, 0, 0.2138], ["Mg", "3b", 0, 0, 0.5], ["Mg", "6c", 0, 0, 0.3791], ["H", "9e", 0.5, 0, 0], ["H", "18h", 0.1434, 0.8566, 0.558]], "relaxed_in": "r²SCAN", "before_relaxation": {"source": "a calculated one, made by putting other elements into a structure from the Materials Project or the Crystallography Open Database and relaxing it with the learned potential PET-OMat", "space_group": "R-3m", "cell": {"a": 6.02, "c": 22.079}, "sites": [["Cs", "3a", 0, 0, 0], ["K", "6c", 0, 0, 0.2126], ["Mg", "3b", 0, 0, 0.5], ["Mg", "6c", 0, 0, 0.3788], ["H", "9e", 0.5, 0, 0], ["H", "18h", 0.1429, 0.8571, 0.5582]]}}, "values": {"formation_energy_eV_per_atom": -0.319, "energy_above_hull_meV_per_atom": 34, "cohesive_energy_eV_per_atom": 2.22, "band_gap_eV": 3.27, "gap_is_direct": false, "least_direct_gap_eV": 3.73, "density_g_per_cm3": 2.15, "volume_Å3_per_atom": 15.06, "magnetic_order": "none", "dimensions_of_bonding": 3, "is_polar": false, "nearest_neighbours_Å": {"Mg–H": 1.96, "Cs–H": 2.98, "K–H": 3.0}, "neighbours": {"Cs": "12 H (6 at 2.98 and 6 at 3.09 Å) [CsH₁₂ cuboctahedron]", "K": "12 H (6 at 3.00, 3 at 3.03 and 3 at 3.14 Å) [KH₁₂ anticuboctahedron]", "Mg1": "6 H at 1.96 Å [MgH₆ octahedron, angles 82 to 98°]", "Mg2": "6 H (3 at 1.99 and 3 at 2.03 Å) [MgH₆ octahedron, angles 79 to 97°]", "H1": "2 Mg at 1.99 Å (180° apart), 2 Cs at 2.98 Å and 2 K at 3.14 Å", "H2": "2 Mg at 1.96 and 2.03 Å (84° apart), 3 K (2 at 3.00 and 1 at 3.03 Å) and 1 Cs at 3.09 Å"}, "shortest_distances_of_other_pairs_Å": {"Mg–Mg": 2.66, "Cs–Mg": 3.59, "K–Mg": 3.6}, "lowest_mixture_of_other_formulas": [{"formula": "KMgH3", "space_group": "Pm-3m", "share_of_atoms": 0.667, "formation_energy_eV_per_atom": -0.359, "structure_is_from": "the Materials Project"}, {"formula": "CsMgH3", "space_group": "Pmmn", "share_of_atoms": 0.333, "formation_energy_eV_per_atom": -0.338, "structure_is_from": "the Materials Project"}], "energy_above_that_mixture_meV_per_atom": 34}, "notes_on_the_results": {"notes": ["Through its 6 H, Mg1 shares faces with 2 Mg. Through its 6 H, Mg2 shares a face with 1 Mg, and corners with 3 Mg (Mg–H–Mg 180°). That count leaves out Cs and K.", "No moments survive from a start with parallel spins.", "The band gap is indirect, from the zone-boundary point k = (0.5, 0, 0.5) to the zone-boundary point k = (0, 0, 1.5). The least direct gap lies at the zone-boundary point k = (0, 0, 1.5). Here k is in the reciprocal axes of the conventional cell."]}, "run_times": {"relaxation_and_ground_state": ["The learned potential PET-MAD, first guess at the structure, which DFT may not use (15 atoms): 9 s on 4 vCPUs (AMD EPYC).", "r²SCAN single point, 2 runs (15 atoms): 10 s (50 k-points, spin-polarised) and 11 s (196 k-points) on 4 vCPUs (Intel Xeon).", "r²SCAN relaxation (15 atoms, 50 k-points, 5 steps): 10 s on 4 vCPUs (Intel Xeon).", "r²SCAN single point with band energies, 3 runs (15 atoms, 50 k-points): from 8 s (bands at 27 k-points) to 11 s (bands at 49 k-points) on 4 vCPUs (Intel Xeon), summing to 28 s.", "Together these used 4.5 vCPU-minutes."]}}